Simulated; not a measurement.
{"formula": "Sc3Te", "space_group": "Pnma", "property": "plasma frequency and Fermi velocity", "method": {"name": "r²SCAN", "program": "The DFT code and BoltzTraP2 26.3.1", "known_error": "In our tests on 28 metals, its plasma frequencies missed the measured ones by 13% in the median and were mostly too high, most of all in the magnets Fe and FeSn, at 1.7 and 2.6 times the measured."}, "notes": ["BoltzTraP2 interpolated the bands from 3000 irreducible k-points. The sums over the Fermi surface are at 300 K, without spin–orbit coupling. The plasma frequency is Drude's, unscreened. All electrons are taken to have one mean free path λ, which isn't calculated. Correlations that make electrons heavier are left out.", "These are the figures of the magnetic order that is given, and can change much with that order."], "caution": "The crystal's structure or ground state is in some doubt; see the notes after the results.", "structure": {"cell": {"a": 6.826, "b": 9.192, "c": 6.184}, "sites": [["Sc", "4c", 0.0169, 0.25, 0.1553], ["Sc", "8d", 0.1999, 0.0372, 0.6196], ["Te", "4c", 0.3775, 0.25, 0.9012]], "relaxed_in": "r²SCAN", "starting_structure": "a calculated one from the Alexandria database"}, "values": {"plasma_frequency_eV": 0.77, "rms_fermi_velocity_1e5_m_per_s": 1.35, "resistivity_times_mean_free_path_1e-16_ohm_m2": 122, "lowest_plasma_frequency_eV": 0.68, "highest_plasma_frequency_eV": 0.92, "resistivity_times_mean_free_path_along_best_axis_1e-16_ohm_m2": 89.1, "resistivity_times_mean_free_path_along_worst_axis_1e-16_ohm_m2": 163}, "ground_state": {"method": "r²SCAN", "program": "dft", "energy_above_hull_meV_per_atom": 50, "magnetic_order": "antiferromagnetic"}, "notes_on_the_results": {"notes": ["The plasma frequency is 0.92 eV along c, 0.68 along b and 0.68 along a, with a root mean square of 0.77. On their own k-mesh, these sums have 0.30 states per eV and atom at the Fermi level.", "The resistivity times λ is 89.1 × 10⁻¹⁶ Ω m² along c, 137 along b and 163 along a, with a harmonic mean of 122.", "The remaining notes are on the crystal's structure and ground state.", "Another structure of this formula, one from Alexandria in space group Cmcm, lies 30 meV per atom below the crystal.", "DFT often gives a metal weak moments that the real one lacks, so this one's may not be real."]}, "run_times": {"this_property": ["r²SCAN single point with band energies, 13 runs (16 atoms, 240 k-points, spin-polarised): from 75 s (bands at 161 k-points) to 2.5 min (bands at 750 k-points) on 16 vCPUs (AMD EPYC), summing to 25 min.", "BoltzTraP2, band interpolation and Boltzmann transport, 5 runs (16 atoms, 24 bands): from 4 s (65 irreducible k-points) to 59 s (3,000 irreducible k-points) on 4 vCPUs (AMD EPYC), summing to 84 s.", "Together these used 6.8 vCPU-hours."]}}